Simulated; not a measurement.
{"series": "Monolayers with Zn as an adatom", "what_changes": "the host", "about": "These values are gathered from the members' own records, and the series may have further members that aren't given here. A pair of members is compared in the methods that have both. The methods disagree on it if two put it in opposite orders, each by more than any stated margin, and it's otherwise too close to tell if one is within that margin. Signs are counted likewise. A percentage is null where the mean size is within the margin. Agreement between methods doesn't show that they're right.", "quantities": [{"quantity": "the neutral defect's formation energy, with every element from its own phase, in eV", "methods_and_checks": ["Plane-wave DFT, of single defects or pairs in free-standing monolayers, in cells of 72 to 252 sites at Γ, with no spin–orbit coupling. Each charge's lowest shape and spin was searched for, and charged cells are corrected to a lone defect. HSE06, r²SCAN+rVV10 and rev-vdW-DF2 are relaxed on their own lattices. The screened hybrid, whose exact exchange follows the sheet's screening, is a single point on HSE06's structure. X_Y is X on a site of Y, v a vacancy, ad an adatom and i an interstitial. The levels missed their lab check, by about 15% of the gap against 12 that were measured on substrates, and ordered those no better than chance. HSE06's type of doping was right in 24 of 26 cases. No formation energy was checked against a measurement."], "members": [{"member": "Zn_ad in MoS₂", "note": "At the charge 0, r²SCAN+rVV10 has another shape or spin than HSE06, and rev-vdW-DF2 starts from that.", "HSE06": 1.15, "r²SCAN+rVV10": 1.49, "rev-vdW-DF2": 0.94}, {"member": "Zn_ad in WS₂", "note": "At the charge 0, r²SCAN+rVV10 has another shape or spin than HSE06, and rev-vdW-DF2 starts from that.", "HSE06": 1.16, "r²SCAN+rVV10": 1.51, "rev-vdW-DF2": 0.95}, {"member": "Zn_ad in WSe₂", "note": "At the charge 0, r²SCAN+rVV10 has another shape or spin than HSE06, and rev-vdW-DF2 starts from that.", "HSE06": 1.15, "r²SCAN+rVV10": 1.5, "rev-vdW-DF2": 0.95}, {"member": "Zn_ad in MoSe₂", "note": "At the charge 0, r²SCAN+rVV10 has another shape or spin than HSE06, and rev-vdW-DF2 starts from that.", "HSE06": 1.15, "r²SCAN+rVV10": 1.48, "rev-vdW-DF2": 0.94}, {"member": "Zn_ad in MoTe₂", "note": "At the charge 0, r²SCAN+rVV10 has another shape or spin than HSE06, and rev-vdW-DF2 starts from that.", "HSE06": 1.13, "r²SCAN+rVV10": 1.47, "rev-vdW-DF2": 0.94}, {"member": "Zn_ad in h-BN", "HSE06": 1.16, "r²SCAN+rVV10": 1.54, "rev-vdW-DF2": 0.98}, {"member": "Zn_ad in phosphorene", "note": "At the charge 0, r²SCAN+rVV10 has another shape or spin than HSE06, and rev-vdW-DF2 starts from that.", "HSE06": 1.07, "r²SCAN+rVV10": 1.12, "rev-vdW-DF2": 0.99}, {"member": "Zn_ad in HfS₂", "note": "At the charge 0, r²SCAN+rVV10 has another shape or spin than HSE06, and rev-vdW-DF2 starts from that.", "HSE06": 1.15, "r²SCAN+rVV10": 1.5, "rev-vdW-DF2": 0.94}, {"member": "Zn_ad in SnS₂", "note": "At the charge 0 the adatom has sunk in and pushed the atom under it towards the other face, nearly as a split interstitial, so this isn't a plain adatom's value.", "HSE06": 0.4, "r²SCAN+rVV10": 0.46, "rev-vdW-DF2": 0.13}, {"member": "Zn_ad in SnSe₂", "note": "At the charge 0 the adatom has sunk in and pushed the atom under it towards the other face, nearly as a split interstitial, so this isn't a plain adatom's value.", "HSE06": -0.13, "r²SCAN+rVV10": -0.04, "rev-vdW-DF2": -0.33}], "agreement": {"margin": 0.1, "all methods": {"on_each_member's_sign": {"agree": 9, "disagree": 0, "too_close_to_tell": 1}, "on_each_pair's_order": {"agree": 17, "disagree": 0, "too_close_to_tell": 28}}, "r²SCAN+rVV10 against HSE06": {"on_each_member's_sign": {"agree": 9, "disagree": 0, "too_close_to_tell": 1}, "on_each_pair's_order": {"agree": 17, "disagree": 0, "too_close_to_tell": 28}, "mean_difference": 0.264, "mean_absolute_difference_as_percent_of_the_mean_size": 27.4, "mean_absolute_difference_in_changes_between_members_as_percent_of_their_mean_size": 36.6}, "rev-vdW-DF2 against HSE06": {"on_each_member's_sign": {"agree": 10, "disagree": 0}, "on_each_pair's_order": {"agree": 17, "disagree": 0, "too_close_to_tell": 28}, "mean_difference": -0.196, "mean_absolute_difference_as_percent_of_the_mean_size": 20.3, "mean_absolute_difference_in_changes_between_members_as_percent_of_their_mean_size": 11.8}}}, {"quantity": "the (+1/0) level, in eV above the middle of each method's own gap", "methods_and_checks": ["Plane-wave DFT, of single defects or pairs in free-standing monolayers, in cells of 72 to 252 sites at Γ, with no spin–orbit coupling. Each charge's lowest shape and spin was searched for, and charged cells are corrected to a lone defect. HSE06, r²SCAN+rVV10 and rev-vdW-DF2 are relaxed on their own lattices. The screened hybrid, whose exact exchange follows the sheet's screening, is a single point on HSE06's structure. X_Y is X on a site of Y, v a vacancy, ad an adatom and i an interstitial. The levels missed their lab check, by about 15% of the gap against 12 that were measured on substrates, and ordered those no better than chance. HSE06's type of doping was right in 24 of 26 cases. No formation energy was checked against a measurement."], "members": [{"member": "Zn_ad in MoS₂", "note": "HSE06's gap is 2.22 eV. At the charge 0, r²SCAN+rVV10 has another shape or spin than HSE06, and rev-vdW-DF2 starts from that.", "HSE06": -0.76, "screened hybrid": -0.59, "r²SCAN+rVV10": -0.54, "rev-vdW-DF2": -0.97}, {"member": "Zn_ad in WS₂", "note": "HSE06's gap is 2.36 eV. At the charge 0, r²SCAN+rVV10 has another shape or spin than HSE06, and rev-vdW-DF2 starts from that.", "HSE06": -1.16, "screened hybrid": -0.98, "r²SCAN+rVV10": -0.91, "rev-vdW-DF2": -1.29}, {"member": "Zn_ad in WSe₂", "note": "HSE06's gap is 2.08 eV. At the charge 0, r²SCAN+rVV10 has another shape or spin than HSE06, and rev-vdW-DF2 starts from that. At the charge +1 the carrier is lower when spread over the cell in HSE06, where a higher state that holds it is counted.", "HSE06": -1.4, "screened hybrid": -1.24, "r²SCAN+rVV10": -1.15}, {"member": "Zn_ad in MoSe₂", "note": "HSE06's gap is 1.98 eV. At the charge 0, r²SCAN+rVV10 has another shape or spin than HSE06, and rev-vdW-DF2 starts from that.", "HSE06": -1.04, "screened hybrid": -0.88, "r²SCAN+rVV10": -0.79, "rev-vdW-DF2": -1.19}, {"member": "Zn_ad in MoTe₂", "note": "HSE06's gap is 1.57 eV. At the charge +1, r²SCAN+rVV10 has another shape or spin than HSE06, and rev-vdW-DF2 starts from that. At the charge 0, r²SCAN+rVV10 has another shape or spin than HSE06, and rev-vdW-DF2 starts from that. At the charge +1 the carrier is lower when spread over the cell in HSE06, where a higher state that holds it is counted.", "HSE06": -1.01, "screened hybrid": -0.9, "r²SCAN+rVV10": -0.81}, {"member": "Zn_ad in h-BN", "note": "HSE06's gap is 5.67 eV.", "HSE06": -3.14, "screened hybrid": -2.8, "r²SCAN+rVV10": -3.2}, {"member": "Zn_ad in phosphorene", "note": "HSE06's gap is 1.60 eV. At the charge 0, r²SCAN+rVV10 has another shape or spin than HSE06, and rev-vdW-DF2 starts from that.", "HSE06": -0.75, "screened hybrid": -0.6, "r²SCAN+rVV10": -0.77, "rev-vdW-DF2": -0.69}, {"member": "Zn_ad in HfS₂", "note": "HSE06's gap is 2.18 eV. At the charge 0, r²SCAN+rVV10 has another shape or spin than HSE06, and rev-vdW-DF2 starts from that.", "HSE06": 0.25, "screened hybrid": 0.39, "r²SCAN+rVV10": 0.4, "rev-vdW-DF2": -0.07}, {"member": "Zn_ad in SnS₂", "note": "HSE06's gap is 2.52 eV. At the charges +1 and 0 the adatom has sunk in and pushed the atom under it towards the other face, nearly as a split interstitial, so this isn't a plain adatom's value.", "HSE06": 0.06, "screened hybrid": 0.09, "r²SCAN+rVV10": -0.03, "rev-vdW-DF2": -0.16}, {"member": "Zn_ad in SnSe₂", "note": "HSE06's gap is 1.52 eV. At the charges +1 and 0 the adatom has sunk in and pushed the atom under it towards the other face, nearly as a split interstitial, so this isn't a plain adatom's value.", "HSE06": -0.14, "screened hybrid": -0.13, "r²SCAN+rVV10": -0.22, "rev-vdW-DF2": -0.32}], "agreement": {"margin": 0.1, "all methods": {"on_each_member's_sign": {"agree": 8, "disagree": 0, "too_close_to_tell": 2}, "on_each_pair's_order": {"agree": 38, "disagree": 1, "too_close_to_tell": 6}}, "screened hybrid against HSE06": {"on_each_member's_sign": {"agree": 9, "disagree": 0, "too_close_to_tell": 1}, "on_each_pair's_order": {"agree": 41, "disagree": 0, "too_close_to_tell": 4}, "mean_difference": 0.145, "mean_absolute_difference_as_percent_of_the_mean_size": 14.9, "mean_absolute_difference_in_changes_between_members_as_percent_of_their_mean_size": 9.4}, "r²SCAN+rVV10 against HSE06": {"on_each_member's_sign": {"agree": 9, "disagree": 0, "too_close_to_tell": 1}, "on_each_pair's_order": {"agree": 40, "disagree": 0, "too_close_to_tell": 5}, "mean_difference": 0.107, "mean_absolute_difference_as_percent_of_the_mean_size": 16.2, "mean_absolute_difference_in_changes_between_members_as_percent_of_their_mean_size": 16.4}, "rev-vdW-DF2 against HSE06": {"on_each_member's_sign": {"agree": 5, "disagree": 0, "too_close_to_tell": 2}, "on_each_pair's_order": {"agree": 18, "disagree": 0, "too_close_to_tell": 3}, "mean_difference": -0.164, "mean_absolute_difference_as_percent_of_the_mean_size": 30.5, "mean_absolute_difference_in_changes_between_members_as_percent_of_their_mean_size": 19.6}}}]}